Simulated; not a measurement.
{"formula": "AgMg2InTe4", "space_group": "I-42m", "property": "Seebeck coefficient against doping and temperature", "of": {"carriers": "holes"}, "method": {"name": "Boltzmann equation at a constant relaxation time, on r²SCAN's bands with spin–orbit coupling and without rVV10", "program": "The DFT code and BoltzTraP2 26.3.1"}, "notes": ["BoltzTraP2 interpolated the bands from 114 k-points that symmetry leaves distinct, and misses further points near the edges by about 1 meV.", "Each mass is that of one parabolic band with as many holes and the same conductivity or Seebeck coefficient.", "The values without an axis are for grains of all orientations side by side.", "While one sign of carrier conducts, the coefficient depends on how the relaxation time changes with energy, and not on its length. The second set of values has scattering in proportion to the density of states, which in doped crystals missed measurements by more, nearly always falling short, and sometimes had the wrong sign.", "The highest power factor is sought among the dopings of 10¹⁷ to 10²¹ per cm³ that give the coefficient the carriers' own sign, and leave the Fermi level within 0.5 eV of the gap.", "Doping only moves the Fermi level in the static crystal's bands, which is crude at 10²¹ per cm³. Phonon drag and polarons are left out, and whether the crystal can be so doped or so heated isn't calculated.", "The remaining notes are on the crystal's structure and ground state.", "r²SCAN+rVV10 puts Cu's and Ag's filled d levels too high, so such a compound's gap is typically 0.6 to 1.1 eV too narrow, and can close.", "With spin–orbit coupling a gap in r²SCAN+rVV10 is usually too narrow, so it needn't be nearer the real one than the gap without."], "caution": "Some of these results are doubtful; see the notes after them.", "values": {"net_doping_per_cm3": [1e+18, 1e+19, 1e+20, 1e+21], "seebeck_coefficient_microvolt_per_K": {"300 K": [512, 316, 140, 42], "600 K": [610, 412, 223, 83], "900 K": [670, 472, 279, 115]}, "seebeck_coefficient_with_scattering_by_density_of_states_microvolt_per_K": {"300 K": [455, 260, 93, 6], "600 K": [546, 349, 162, 23], "900 K": [598, 402, 209, 46]}, "seebeck_coefficient_by_axis_microvolt_per_K": {"a": {"300 K": [512, 316, 140, 41], "600 K": [610, 412, 223, 82], "900 K": [669, 472, 278, 114]}, "c": {"300 K": [511, 315, 140, 43], "600 K": [610, 413, 224, 85], "900 K": [671, 473, 280, 116]}}, "conductivity_over_relaxation_time_1e18_per_ohm_m_s": {"300 K": [0.038, 0.38, 3.6, 27], "600 K": [0.034, 0.34, 3.3, 26], "900 K": [0.03, 0.3, 2.9, 23]}, "conductivity_over_relaxation_time_by_axis_1e18_per_ohm_m_s": {"a": {"300 K": [0.039, 0.39, 3.7, 28], "600 K": [0.035, 0.35, 3.4, 27], "900 K": [0.031, 0.31, 3.0, 24]}, "c": {"300 K": [0.036, 0.35, 3.4, 26], "600 K": [0.032, 0.32, 3.1, 25], "900 K": [0.028, 0.28, 2.7, 22]}}, "undoped_seebeck_coefficient_microvolt_per_K": {"900 K": -450}, "undoped_seebeck_coefficient_with_scattering_by_density_of_states_microvolt_per_K": {"900 K": -790}, "undoped_seebeck_coefficient_by_axis_microvolt_per_K": {"a": {"900 K": -476}, "c": {"900 K": -381}}, "undoped_conductivity_over_relaxation_time_1e18_per_ohm_m_s": {"900 K": 0.00058}, "undoped_conductivity_over_relaxation_time_by_axis_1e18_per_ohm_m_s": {"a": {"900 K": 0.00062}, "c": {"900 K": 0.00049}}, "undoped_carriers_of_each_sign_per_cm3": {"900 K": 4700000000000000.0}, "fermi_level_below_the_valence_band_top_eV": {"300 K": [-0.09, -0.03, 0.06, 0.25], "600 K": [-0.24, -0.12, 0.02, 0.24], "900 K": [-0.41, -0.23, -0.04, 0.21]}, "conductivity_mass_in_electron_masses": {"300 K": [0.74, 0.75, 0.78, 1.0], "600 K": [0.83, 0.83, 0.86, 1.1], "900 K": [0.95, 0.95, 0.97, 1.2]}, "seebeck_mass_in_electron_masses": {"300 K": [1.2, 1.2, 1.2, 1.4], "600 K": [1.2, 1.2, 1.3, 1.5], "900 K": [1.3, 1.3, 1.3, 1.4]}, "highest_power_factor_over_relaxation_time_1e10_W_per_m_K2_s": {"300 K": 7.1, "600 K": 20, "900 K": 33}, "doping_at_that_power_factor_per_cm3": {"300 K": 1e+20, "600 K": 4e+20, "900 K": 6e+20}, "seebeck_coefficient_at_that_power_factor_microvolt_per_K": {"300 K": 128, "600 K": 135, "900 K": 150}, "gap_of_these_bands_eV": 1.47}, "structure": {"cell": {"a": 6.484, "c": 12.718}, "sites": [["Ag", "2a", 0, 0, 0], ["Mg", "4d", 0, 0.5, 0.25], ["In", "2b", 0, 0, 0.5], ["Te", "8i", 0.2496, 0.2496, 0.1259]], "relaxed_in": "r²SCAN+rVV10", "starting_structure": "a calculated one from the Alexandria database"}, "ground_state": {"method": "r²SCAN+rVV10", "program": "dft", "energy_above_hull_meV_per_atom": 9, "magnetic_order": "none"}, "notes_on_the_results": {"notes": ["The bands have a gap of 1.47 eV, against a gap of 1.69 eV without spin–orbit coupling.", "Within 0.3 eV of their top, the valence bands have maxima at Γ (one valley, shared by 2 bands).", "The undoped values hang on the gap, and the coefficient above all on the assumption that electrons and holes have the same relaxation time. At 900 K they hold only for a perfect crystal, since a real one's defects can outnumber so few carriers. At 900 K the coefficient can be tens of μV/K off, since the sums count no state over 18 kT from the Fermi level. At 300 and 600 K the gap is too wide for the sums to give them."], "on_the_method": {"known_error": "In our only tests with gaps over 1 eV in r²SCAN, on three oxides and TiCoSb, whose gaps reach 2.2 eV, it fell short of all 14 measured coefficients, typically by a third."}}, "run_times": {"this_property": ["r²SCAN single point, 2 runs (8 atoms): 8 s (32 k-points) and 9 s (147 k-points) on 4 vCPUs.", "r²SCAN single point with band energies, 2 runs (8 atoms, 32 k-points): 5 s (bands at 3 k-points) and 9 s (bands at 39 k-points) on 4 vCPUs.", "r²SCAN+SOC single point with band energies, 3 runs (8 atoms, 32 k-points): from 17 s (bands at 20 k-points) to 42 s (bands at 81 k-points) on 16 vCPUs (AMD EPYC), summing to 81 s.", "r²SCAN+SOC single point with band energies (8 atoms, 32 k-points, bands at 3 k-points): 22 s on 4 vCPUs (AMD EPYC).", "BoltzTraP2, band interpolation and Boltzmann transport (8 atoms, 12 bands, 114 irreducible k-points): 7 s on 4 vCPUs (AMD EPYC).", "BoltzTraP2, band interpolation and search for valleys (8 atoms, 12 bands, 114 irreducible k-points): 6 s on 4 vCPUs (AMD EPYC).", "Together these used 26 vCPU-minutes."]}}